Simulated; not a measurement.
{"formula": "RbAuF4", "space_group": "I4/mcm", "property": "elastic stiffness", "method": {"name": "r²SCAN, from the stresses under strains of about 1% with the atoms relaxed, at 0 K", "program": "dft", "known_error": "In our tests of r²SCAN on semiconductors and insulators without moments, the bulk modulus was typically 6% from the measured one (167 crystals), and the shear modulus 4%, mostly too high (57)."}, "notes": ["The constants are the independent ones, in Voigt's notation, with x along a and y in the plane of a and b.", "The first three moduli are a polycrystal's, as Hill's means of Reuss's and Voigt's bounds, and they give the sound speeds and the Debye temperature. The hydrostatic bulk modulus is a single crystal's, in the limit of zero pressure. The minimum conductivity is Cahill's estimate of what vibrations alone would carry in the same solid fully disordered, at high temperature, and isn't the crystal's.", "An elastically stable crystal can still have unstable vibrations.", "The values leave out spin–orbit coupling.", "The remaining notes are on the crystal's structure and ground state.", "In our tests on compounds of Rh, Ir, Pd, Pt or Au with oxygen or a halogen, the gap in r²SCAN was typically 30 to 50% narrower than HSE06's, which may itself be too wide.", "With spin–orbit coupling a gap in r²SCAN is usually too narrow, so it needn't be nearer the real one than the gap without."], "values": {"bulk_modulus_GPa": 22.9, "shear_modulus_GPa": 7.8, "young_modulus_GPa": 21.0, "poisson_ratio": 0.35, "elastically_stable": true, "elastic_constants_GPa": {"C11": 26.0, "C12": 17.0, "C13": 22.1, "C33": 44.4, "C44": 10.3, "C66": 9.0}, "density_g_per_cm3": 5.23, "hydrostatic_bulk_modulus_GPa": 21.4, "bulk_modulus_bounds_GPa": [21.4, 24.3], "shear_modulus_bounds_GPa": [7.3, 8.3], "universal_anisotropy_index": 0.79, "bulk_over_shear_modulus": 2.94, "young_moduli_along_x_y_z_GPa": [12.6, 12.6, 21.7], "linear_compressibilities_along_x_y_z_per_TPa": [23.9, 23.9, -1.29], "longitudinal_sound_speed_km_per_s": 2.52, "transverse_sound_speed_km_per_s": 1.22, "mean_sound_speed_km_per_s": 1.37, "debye_temperature_K": 153, "minimum_lattice_thermal_conductivity_W_per_m_K": 0.39}, "measured": ["Measured: density 5.25 g/cm³ (KBrF4 type, powder, X-ray density)."], "structure": {"cell": {"a": 6.169, "c": 11.95}, "sites": [["Rb", "4a", 0, 0, 0.25], ["Au", "4d", 0, 0.5, 0], ["F", "16l", 0.1577, 0.6577, 0.1135]], "relaxed_in": "r²SCAN", "starting_structure": "a measured one from the Crystallography Open Database"}, "ground_state": {"method": "r²SCAN", "program": "dft", "energy_above_hull_meV_per_atom": 0, "magnetic_order": "none"}, "run_times": {"this_property": ["r²SCAN relaxation in a fixed cell for the elastic constants, 2 runs (12 atoms, 75 k-points, 4 steps): 10 to 11 s each on 16 vCPUs (AMD EPYC).", "r²SCAN relaxation in a fixed cell for the elastic constants, 3 runs (12 atoms, 75 k-points): from 12 s (2 steps) to 18 s (3 steps) on 4 vCPUs (AMD EPYC), summing to 48 s.", "Together these used 8.8 vCPU-minutes."]}}